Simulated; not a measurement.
{"guest": "Ga", "face": "Mo(111)", "about": "Ga in place of Mo, from the face inwards. That bears on whether it gathers at the face of a growing film of Mo, or is buried in it. The face was cut from the crystal with a = 3.15 Å.", "method": "Plane-wave PAW DFT in VASP 6.6.1, with its usual datasets at 450 eV. rev-vdW-DF2 made the structures, from the proposals of the learned potential PET-MAD. RPBE, BEEF-vdW and r²SCAN+rVV10 are single points on those, with all lengths scaled to each one's own lattice. The face is an ideal one, in a small cell with no other defect, and energies are electronic unless they say otherwise. The slab is Mo36, 9.7 Å thick with its lowest 9 atoms held, in a cell of 0.52 nm² by 23.5 Å. Its k-mesh is 3×3 for structures and 5×5 for energies, which are extrapolated from a Gaussian smearing of 0.2 eV, and have a dipole correction. The slab's runs have no spin, and each state was tested for a magnet from one start in rev-vdW-DF2. As the clean slab relaxed, an atom moved by 0.34 Å from the ideal cut. Against rev-vdW-DF2's, lengths are +0.9% in RPBE, +0.6% in BEEF-vdW, +0.0% in r²SCAN+rVV10. The guest is counted from GaH3 less 3/2 H2, in the gas, and the atom that it replaces from solid Mo.", "search": "One Mo atom was replaced in each of 4 of its planes. At each site, PET-MAD relaxed 32 starts up to 1.5 Å off the site, and DFT the lowest one or two that stayed within 2.4 Å of it and left the other atoms on theirs. Any structure in which whole planes of the film had slid was set aside, even if lower, since these values are for the unfaulted film. The guest may be lower between the atoms, on top of the face, or where a neighbour has filled the site, none of which is sought here, and nor is any barrier.", "known_errors": ["Our check against measurements, mostly quoted ones, had only lone atoms in pure metals, with no halogen and only two on a lattice site. It added the interstitials' zero-point energies. For the deepest H's energy against the enthalpy of solution in the bulk, in 14 cases (H), rev-vdW-DF2 was off by a mean 0.11 eV (24% of their mean size), and by 21% in the changes between them, which met our mark. The first figure is 42% in RPBE, 52% in BEEF-vdW and 23% in r²SCAN+rVV10. For the face's state against the deepest, beside the enthalpy of segregation, in 15 cases (C, S, Si and H), rev-vdW-DF2 was off by a mean 0.29 eV (23% of their mean size), and by 56% in the changes between them, which missed our mark. The first figure is 25% in RPBE, 25% in BEEF-vdW and 30% in r²SCAN+rVV10. Those on a lattice site were off by 0.70 eV (50%) and 0.75 eV (79%), against measurements that we had marked beforehand as weak.", "In random samples, the differences between a case's states and tops moved by a mean 0.01 eV (1% of their mean size) and at most 0.10 eV, in 174 cases, with two more k-points each way in rev-vdW-DF2. Lone atoms' formation energies then moved by a mean 0.01 eV (1% of their mean size) and at most 0.14 eV, in 171 cases. The Bader charges' grid wasn't tested.", "Our DFT code, a second code with its own datasets, differed on the energies between states and tops by a mean 0.02 eV (1% of their mean size) and at most 0.14 eV, in 122 cases, and in r²SCAN+rVV10 by a mean 0.02 eV (1% of their mean size) and at most 0.15 eV, in 122 cases. It didn't repeat the formation energies.", "On lattice sites, a larger slab moved those differences in rev-vdW-DF2 by a mean 0.11 eV (13% of their mean size) and at most 0.53 eV, in 18 cases, and the formation energies by a mean 0.09 eV (5% of their mean size) and at most 0.59 eV, in 20 cases.", "Between the atoms, a larger slab moved those differences in rev-vdW-DF2 by a mean 0.08 eV (4% of their mean size) and at most 0.37 eV, in 9 cases, and the formation energies by a mean 0.05 eV (4% of their mean size) and at most 0.20 eV, in 9 cases.", "With three times the starts, on the same potential, 1 of 119 states and 1 of 15 tops were new or over 0.05 eV lower."], "sites": [{"site_under_the_outermost_atoms_Å": 0.0, "the_guest_lies": "in the site", "formation_energy_eV": {"rev-vdW-DF2": -2.97, "RPBE": -2.5, "BEEF-vdW": -2.8, "r²SCAN+rVV10": -3.05, "range": "0.55 eV, 19% of their mean size", "signs": "agree"}, "energy_over_that_at_5.2_Å_eV": {"rev-vdW-DF2": -1.82, "RPBE": -1.71, "BEEF-vdW": -1.78, "r²SCAN+rVV10": -1.79, "range": "0.11 eV, 6% of their mean size", "signs": "agree"}, "in_rev-vdW-DF2": {"move_off_the_site_Å": 0.15, "height_over_the_clean_face's_outermost_atoms_Å": 0.15, "nearest_neighbours_Å": {"Mo": [2.66, 2.75, 2.75, 2.75, 3.0, 3.0, 3.0]}, "bader_charge_e": -0.21, "largest_move_of_a_film_atom_Å": 0.07, "it_and_its_neighbours_Å": "Ga 0.00 0.00 0.15; Mo 0.00 0.00 -2.51; Mo -2.61 0.00 -0.72; Mo 1.30 -2.26 -0.72; Mo 1.30 2.26 -0.72; Mo -1.25 2.17 -1.49; Mo -1.25 -2.17 -1.50; Mo 2.51 0.00 -1.50"}}, {"site_under_the_outermost_atoms_Å": 0.7, "the_guest_lies": "in the site", "formation_energy_eV": {"rev-vdW-DF2": -2.26, "RPBE": -1.88, "BEEF-vdW": -2.12, "r²SCAN+rVV10": -2.45, "range": "0.57 eV, 26% of their mean size", "signs": "agree"}, "energy_over_that_at_5.2_Å_eV": {"rev-vdW-DF2": -1.11, "RPBE": -1.09, "BEEF-vdW": -1.11, "r²SCAN+rVV10": -1.19, "range": "0.10 eV, 9% of their mean size", "signs": "agree"}, "in_rev-vdW-DF2": {"move_off_the_site_Å": 0.16, "height_over_the_clean_face's_outermost_atoms_Å": -0.57, "nearest_neighbours_Å": {"Mo": [2.69, 2.69, 2.69, 2.74, 2.74, 2.74, 2.85, 3.16, 3.16, 3.16]}, "bader_charge_e": -0.31, "largest_move_of_a_film_atom_Å": 0.07, "it_and_its_neighbours_Å": "Ga 0.00 0.00 -0.57; Mo -1.32 -2.28 -0.02; Mo -1.32 2.28 -0.02; Mo 2.64 0.00 -0.02; Mo -2.59 0.00 -1.45; Mo 1.30 2.24 -1.45; Mo 1.30 -2.25 -1.45; Mo 0.00 0.00 -3.42; Mo -1.26 2.19 -2.46; Mo -1.26 -2.19 -2.46; Mo 2.53 0.00 -2.46"}}, {"site_under_the_outermost_atoms_Å": 2.5, "the_guest_lies": "in the site", "formation_energy_eV": {"rev-vdW-DF2": -1.09, "RPBE": -0.74, "BEEF-vdW": -0.95, "r²SCAN+rVV10": -1.23, "range": "0.49 eV, 49% of their mean size", "signs": "agree"}, "energy_over_that_at_5.2_Å_eV": {"rev-vdW-DF2": 0.06, "RPBE": 0.05, "BEEF-vdW": 0.07, "r²SCAN+rVV10": 0.03, "range": "0.04 eV, of values near zero", "signs": "too near zero to tell"}, "in_rev-vdW-DF2": {"move_off_the_site_Å": 0.07, "height_over_the_clean_face's_outermost_atoms_Å": -2.52, "nearest_neighbours_Å": {"Mo": [2.59, 2.69, 2.74, 2.74, 2.74, 2.8, 2.8, 2.8, 3.08, 3.08, 3.08, 3.09, 3.09, 3.1]}, "bader_charge_e": -0.1, "largest_move_of_a_film_atom_Å": 0.08, "it_and_its_neighbours_Å": "Ga 0.00 0.00 -2.52; Mo 0.00 0.00 0.08; Mo 0.00 0.00 -5.21; Mo -2.61 0.00 -3.37; Mo 1.30 -2.26 -3.37; Mo 1.30 2.26 -3.37; Mo -1.29 -2.23 -1.42; Mo -1.29 2.23 -1.42; Mo 2.58 0.00 -1.42; Mo -1.28 -2.21 -4.24; Mo 2.55 0.00 -4.24; Mo -1.28 2.21 -4.24; Mo 1.27 -2.20 -0.75; Mo -2.54 0.00 -0.75; Mo 1.27 2.20 -0.74"}}, {"site_under_the_outermost_atoms_Å": 5.2, "the_guest_lies": "in the site", "formation_energy_eV": {"rev-vdW-DF2": -1.15, "RPBE": -0.79, "BEEF-vdW": -1.01, "r²SCAN+rVV10": -1.26, "range": "0.47 eV, 45% of their mean size", "signs": "agree"}, "in_rev-vdW-DF2": {"move_off_the_site_Å": 0.06, "height_over_the_clean_face's_outermost_atoms_Å": -5.14, "nearest_neighbours_Å": {"Mo": [2.7, 2.71, 2.75, 2.75, 2.75, 2.76, 2.76, 2.77, 3.1, 3.1, 3.1, 3.21, 3.21, 3.21]}, "bader_charge_e": -0.2, "largest_move_of_a_film_atom_Å": 0.04, "it_and_its_neighbours_Å": "Ga 0.00 0.00 -5.14; Mo 0.00 0.00 -7.84; Mo 0.00 0.00 -2.42; Mo -1.31 -2.26 -4.27; Mo -1.31 2.26 -4.27; Mo 2.61 0.00 -4.27; Mo 1.29 -2.23 -6.13; Mo -2.58 0.00 -6.13; Mo 1.29 2.23 -6.13; Mo -2.55 0.00 -3.37; Mo 1.27 -2.21 -3.37; Mo 1.27 2.21 -3.37; Mo -1.28 -2.22 -7.06; Mo 2.57 0.00 -7.06; Mo -1.28 2.22 -7.06"}}], "run_times": ["rev-vdW-DF2 single points on a crystal at several volumes in VASP (1 atoms): 353 s on 16 vCPUs (AMD EPYC).", "RPBE single points on a crystal at several volumes in VASP (1 atoms): 25 s on 16 vCPUs (AMD EPYC).", "BEEF-vdW single points on a crystal at several volumes in VASP (1 atoms): 420 s on 16 vCPUs (AMD EPYC).", "r²SCAN+rVV10 single points on a crystal at several volumes in VASP (1 atoms): 94 s on 16 vCPUs (AMD EPYC).", "a search with the learned potential PET-MAD, 5 runs (36 atoms): 25 to 52 s each on 16 vCPUs (AMD EPYC, Intel Xeon).", "rev-vdW-DF2 relaxation of a slab in VASP, with the learned potential PET-MAD choosing the steps, 6 runs (36 atoms): 427 to 1,279 s each on 16 vCPUs (AMD EPYC, Intel Xeon).", "rev-vdW-DF2 single point on a slab in VASP, with Bader's charges by critic2, 5 runs (36 atoms): 460 to 871 s each on 16 vCPUs (AMD EPYC, Intel Xeon).", "RPBE, BEEF-vdW and r²SCAN+rVV10 single points on a slab in VASP, 5 runs (36 atoms): 2,406 to 4,616 s each on 16 vCPUs (AMD EPYC, Intel Xeon).", "rev-vdW-DF2 test for spin in VASP, 5 runs (36 atoms): 1,509 to 5,996 s each on 16 vCPUs (AMD EPYC, Intel Xeon).", "rev-vdW-DF2 relaxation of a molecule, and its single points in four functionals, in VASP, 2 runs (2 to 4 atoms): 132 to 321 s each on 16 vCPUs (AMD EPYC)."]}